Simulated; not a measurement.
{"formula": "Ti5TaC6", "space_group": "C2/m", "property": "surface energy and work function", "of": {"face": "(1 3 1)", "termination": "Ti5TaC6, with Ti5TaC6 at 2.18 Å beneath it as cut"}, "method": {"name": "r²SCAN on a slab", "program": "dft", "known_error": "In our r²SCAN tests, work functions were 0.2 eV too low on average and up to 0.7 (37 faces of 16 crystals), and five elements' mean surface energies within 21% of measurement; compounds' are untested."}, "notes": ["The surface stress is rough: in our test on one face of a metal, it went from 0.8 to 1.9 N/m with the mesh and the thickness.", "The cut breaks 28.2 Ti–Ti (3.07 to 3.10 Å), 17.6 Ti–C (2.16 to 2.18 Å), 14.1 Ti–Ta (3.08 Å) and 3.5 Ta–C (2.19 Å) bonds per nm², for the two new faces together.", "The slab is bare and stoichiometric. A learned potential (PET-OMat) chose its cut and starting positions, from which r²SCAN relaxed it. A reconstruction may have been missed, and no other thickness was tried.", "The values leave out spin–orbit coupling."], "structure": {"cell": {"a": 5.331, "b": 9.233, "c": 5.331, "beta": 109.47}, "sites": [["Ti", "2a", 0, 0, 0], ["Ti", "4g", 0, 0.3323, 0], ["Ti", "4h", 0, 0.1664, 0.5], ["Ta", "2d", 0, 0.5, 0.5], ["C", "4i", 0.2488, 0, 0.7506], ["C", "8j", 0.2489, 0.1673, 0.2487]], "relaxed_in": "r²SCAN", "starting_structure": "a calculated one from the Alexandria database", "slab": {"atoms": 60, "thickness_A": 10.9, "surface_cell": {"a": 6.88, "b": 8.71, "gamma": 71.6}}}, "values": {"surface_energy_J_per_m2": 1.71, "work_function_eV": 4.17, "tensile_surface_stress_averaged_over_directions_N_per_m": 3.7, "outer_atoms_move_out_from_slab_middle_A": {"C": 0.02, "Ti": -0.1, "Ta": -0.1}}, "ground_state": {"method": "r²SCAN", "program": "dft", "energy_above_hull_meV_per_atom": 0, "magnetic_order": "none"}, "run_times": {"this_property": ["The learned potential PET-OMat, first guess at the structure, which DFT may not use (12 atoms): 12 s on 4 vCPUs (AMD EPYC).", "The learned potential PET-OMat, screening and relaxations of candidate slabs, 3 runs (at most 112 atoms): from 28 s (1 face) to 3.9 min (17 faces) on 16 vCPUs (AMD EPYC), summing to 4.9 min.", "r²SCAN relaxation in a fixed cell, 3 runs (cell with vacuum): from 37 s (36 atoms, 49 k-points, 5 steps) to 44 s (60 atoms, 30 k-points, 4 steps) on 16 vCPUs (AMD EPYC), summing to 2.1 min.", "r²SCAN single point, 6 runs: from 29 s (12 atoms, 1,680 k-points) to 59 s (60 atoms, 56 k-points, cell with vacuum) on 16 vCPUs (AMD EPYC), summing to 4.7 min.", "Together these used 3.1 vCPU-hours.", "These runs were for 3 cuts of its faces together."]}}